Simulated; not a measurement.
{"formula": "MgFeF5", "space_group": "P2_1/c", "property": "band gap", "method": {"name": "HSE06, without phonons or spin–orbit coupling", "program": "dft", "known_error": "In our tests on 44 magnetic insulators of 3d metals, HSE06 missed the measured gap, mostly an edge of absorption, by 0.7 eV on average, and was usually too wide."}, "notes": ["Excitations within a partly filled d shell can absorb light far below this gap.", "Coordinates of k are in the reciprocal axes of the conventional cell.", "The remaining notes are on the crystal's structure and ground state.", "r²SCAN+U can choose the wrong magnetic order, or give one to a crystal that really has none."], "structure": {"cell": {"a": 5.053, "b": 9.605, "c": 7.423, "beta": 109.14}, "sites": [["Mg", "4e", 0.0217, 0.0136, 0.2222], ["Fe", "4e", 0.3953, 0.2388, 0.6238], ["F", "4e", 0.0915, 0.1138, 0.6109], ["F", "4e", 0.1425, 0.1075, 1.0093], ["F", "4e", 0.291, 0.6415, 0.3376], ["F", "4e", 0.3298, 0.1797, 0.3563], ["F", "4e", 0.3649, 0.5911, 0.7709]], "relaxed_in": "r²SCAN+U (U = 2.5 eV on Fe)", "starting_structure": "a calculated one from the Materials Project"}, "values": {"band_gap_eV": 5.15, "gap_type": "indirect, but nearly direct", "valence_top_at": "Γ", "conduction_bottom_at": "zone-boundary point k = (0.5, 0, 0)", "least_direct_gap_eV": 5.17, "least_direct_gap_at": "zone-boundary point k = (0, 0, 0.5)", "sizes_of_the_largest_moments_within_atomic_spheres_μB": {"Fe": 4.07, "F": 0.12}}, "ground_state": {"method": "r²SCAN+U", "program": "dft", "energy_above_hull_meV_per_atom": 59, "band_gap_eV": 3.81, "magnetic_order": "antiferromagnetic"}, "run_times": {"this_property": ["HSE06 single point with band energies (28 atoms, 24 k-points, bands at 4 k-points, spin-polarised): 95 s on 16 vCPUs (Intel Xeon)."]}}